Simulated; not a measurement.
{"material": "amorphous Al₃₈Nb₃₀Mg₁₈Hf₁₄ oxide", "nominal_atomic_percent": {"Al": 13.67, "Hf": 5.04, "Mg": 6.47, "Nb": 10.79, "O": 64.03}, "how_its_cells_were_made": "The learned potential PET-MAD-S 1.6 cooled 6 melts of about 98 atoms (starting temperature 3500 to 4000 K) at 77 to 88 K/ps, with its pressure corrected to DFT's, to 45% of their starting temperature, and then to 300 K in a few ps. VASP, in r²SCAN+rVV10 without spin, then relaxed each glass's atoms and volume at 0 K. Springs kept the hot anions from pairing. So fast a quench leaves more disorder than a real glass has, and the composition may really crystallise or unmix.", "cell": "Number 2 of 6. One cell's values scatter about the glass's.", "atoms_in_the_cell": {"Al": 14, "Hf": 5, "Mg": 7, "Nb": 10, "O": 63}, "structure": {"method": "A learned potential's quench, last relaxed in r²SCAN+rVV10 by our DFT code.", "cubic_cell_side_angstrom": 10.657, "positions_angstrom": {"Al": [[7.06, 1.55, 1.35], [5.05, 0.57, 9.85], [1.08, 0.06, 7.73], [3.5, 1.2, 7.46], [8.25, 4.57, 1.73], [8.96, 3.59, 10.01], [10.41, 9.12, 1.76], [8.89, 6.74, 0.1], [6.32, 1.57, 6.75], [7.28, 8.99, 0.46], [8.14, 3.73, 7.41], [1.54, 1.39, 4.66], [0.27, 6.19, 2.46], [5.88, 3.08, 9.37]], "Hf": [[7.47, 9.34, 3.46], [6.95, 3.81, 4.26], [1.97, 0.17, 10.63], [10.36, 3.86, 4.63], [0.9, 2.95, 7.72]], "Mg": [[3.6, 5.78, 8.8], [5.1, 4.94, 1.03], [10.13, 8.78, 9.37], [5.72, 6.84, 3.13], [10.52, 1.97, 1.65], [3.63, 2.04, 1.78], [6.6, 6.07, 9.22]], "Nb": [[3.07, 7.42, 5.79], [2.7, 7.32, 1.07], [10.63, 6.16, 7.53], [5.01, 1.12, 4.16], [5.44, 8.98, 8.12], [1.81, 3.95, 0.29], [4.45, 4.1, 6.13], [10.49, 9.15, 4.99], [7.56, 6.64, 6.07], [8.74, 0.09, 7.23]], "O": [[4.69, 1.18, 6.06], [10.56, 3.53, 0.18], [6.73, 1.88, 4.89], [7.39, 7.48, 10.19], [6.04, 3.45, 6.9], [10.03, 6.76, 9.29], [3.58, 3.79, 0.98], [4.14, 8.66, 6.55], [0.62, 2.42, 5.81], [3.14, 1.32, 3.71], [7.57, 3.15, 9.02], [9.53, 7.05, 6.21], [8.57, 9.92, 5.38], [5.23, 4.69, 9.66], [10.36, 1.23, 7.94], [0.64, 4.71, 6.53], [2.75, 9.12, 0.81], [3.09, 3.07, 6.9], [8.66, 9.88, 8.8], [8.1, 1.9, 6.98], [5.0, 7.33, 8.78], [7.64, 5.5, 7.66], [1.13, 9.7, 9.18], [2.1, 1.42, 8.74], [4.35, 6.63, 1.63], [1.51, 7.06, 7.42], [6.83, 7.96, 7.04], [9.31, 8.54, 0.53], [10.52, 9.64, 6.87], [8.38, 2.72, 1.04], [9.8, 3.98, 8.34], [5.01, 1.84, 8.47], [1.99, 4.28, 9.11], [6.06, 1.86, 10.65], [6.67, 10.53, 7.28], [0.6, 10.59, 4.27], [0.57, 2.49, 3.4], [1.76, 2.09, 0.88], [3.97, 7.0, 4.31], [8.12, 5.06, 10.61], [0.32, 0.01, 1.23], [2.18, 0.5, 6.38], [0.4, 5.54, 4.01], [6.18, 5.44, 5.26], [2.55, 6.74, 10.06], [8.5, 4.2, 5.68], [1.42, 8.12, 5.03], [7.27, 7.53, 4.36], [3.73, 5.76, 6.77], [9.36, 6.04, 1.74], [5.62, 10.07, 3.97], [6.71, 8.24, 2.01], [3.84, 0.69, 0.42], [9.51, 8.87, 3.27], [5.75, 1.95, 2.55], [1.53, 5.45, 1.46], [0.91, 7.8, 2.05], [8.74, 3.82, 3.28], [4.67, 3.54, 4.4], [6.08, 9.75, 9.94], [7.62, 10.56, 1.64], [6.57, 4.88, 2.41], [4.07, 10.3, 8.49]]}}, "density": {"method": "The volume that VASP's r²SCAN+rVV10 gave after the learned potential's quench.", "known_error": "It was 4% from the measured density (root mean square) in 45 oxide glasses and dense films.", "g_per_cm3": 4.63}, "thermal_conductivity": {"method": "Calculated by the harmonic theory of Allen and Feldman, in r²SCAN+rVV10 without spin, by our plane-wave PAW DFT code. That relaxed the cell's atoms again at its volume, to 0.003 eV/Å, and found its force constants by perturbation theory, at 500 eV and Γ. They were interpolated to 4×4×4 wavevectors, with the long-ranged forces of the Born charges. A mode's diffusivity sums its couplings to the others by the heat flux, and we gave that sum's delta function a Gaussian's standard deviation of 1.3 meV, which is four spacings of the lower half of the modes. The modes have Bose–Einstein statistics, and the structure is frozen at every temperature. Anharmonicity, the long free paths of sound waves, any electrons' heat and a film's interfaces are left out.", "known_error": "It usually reads low, and it failed its check on films. For about 55 bulk oxide glasses at room temperature, it gave a median 0.8 of the measured value, and 0.65 to 1.1 for eight in ten. About a quarter of those were measured as diffusivities, which we multiplied by our own heat capacities. For 19 oxide and nitride films the median was 0.8 too, but that range was 0.5 to 1.6, and it predicted the changes between one laboratory's films no better than assuming none. In–Zn and In–Ga–Zn oxides read 0.45 to 0.75, and no oxide of Hf or Zr could be checked. Other temperatures are nearly unchecked, and the cold values can be much lower still, as Si₃N₄'s was at 100 K.", "at_300_k_w_per_m_k": 0.948, "along_x_y_and_z_at_300_k_w_per_m_k": [0.959, 0.992, 0.893], "by_temperature_w_per_m_k": {"100 K": 0.429, "150 K": 0.623, "200 K": 0.766, "250 K": 0.871, "300 K": 0.948, "400 K": 1.05, "500 K": 1.1, "600 K": 1.14}}, "dielectric_response": {"method": "Perturbation theory in r²SCAN+rVV10 by our DFT code, on a shifted 2×2×2 mesh, with the ions' part from the harmonic modes at Γ. One soft mode can dominate that part in a cell.", "known_error": "These weren't themselves checked against measurements. In 356 oxide cells both constants were a median 2% above those of a method in VASP, whose static constant erred by about 25% against measured oxides. That one was 1.6 to 1.8 times too high for five of nine films with much La or Zr, and only 0.4 to 0.6 of the four highest measured constants, those of Nb₂O₅, SrTa₂O₆, LaLuO₃ and a bismuth borate.", "electronic_dielectric_constant": 3.61, "static_dielectric_constant": 12.8, "mean_born_charges_e": {"Al": 2.98, "Hf": 4.75, "Mg": 2.21, "Nb": 5.16, "O": -2.1}}, "run_times": ["r²SCAN+rVV10 relaxation, perturbation theory with a field and Allen–Feldman sums in our DFT code (99 atoms): 489 s on 16 vCPUs (AMD EPYC)."]}